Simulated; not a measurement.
{"formula": "Fe3NiP4", "space_group": "Pm", "property": "magnetic moments under pressure", "method": {"name": "r²SCAN, from cells of slightly less and more volume with the shape and atoms relaxed, at 0 K", "program": "dft", "known_error": "In our tests of r²SCAN on three strongly magnetic metals, the net moment's fall with pressure was within 12% of the measured one in two of them, but three times too small in YFe₂, and in 29 crystals whose d ln m/d ln V was 1 or more, another meta-GGA found no magnetic order in half, and typically differed by a factor of two in the rest."}, "notes": ["The remaining notes are on the crystal's structure and ground state.", "r²SCAN puts the magnetic metals Cr, Fe and Co too low in energy beside many of their compounds, so one that has been made can seem unstable, most of all where that element is among its competing phases.", "r²SCAN can give a metal moments that are too large, or that the real one lacks, and can choose the wrong order."], "values": {"log_moment_slope_with_log_volume": 3.72, "hydrostatic_bulk_modulus_GPa": 161}, "structure": {"cell": {"a": 5.147, "b": 3.134, "c": 5.726, "beta": 89.98}, "sites": [["Fe", "1a", 0, 0, 0], ["Fe", "1a", 0.5012, 0, 0.8984], ["Fe", "1b", -0.0032, 0.5, 0.4015], ["Ni", "1b", 0.4972, 0.5, 0.4962], ["P", "1a", 0.1873, 0, 0.6309], ["P", "1a", 0.6941, 0, 0.2674], ["P", "1b", 0.2996, 0.5, 0.1232], ["P", "1b", 0.8082, 0.5, 0.7707]], "relaxed_in": "r²SCAN", "starting_structure": "a calculated one from the Materials Project"}, "ground_state": {"method": "r²SCAN", "program": "dft", "energy_above_hull_meV_per_atom": 32, "magnetic_order": "ferrimagnetic"}, "notes_on_the_results": {"notes": ["With 2% less and more volume (steps of 0.02 in ln V), and the shape and atoms relaxed, in the same magnetic order, the pressure changes by +3.42 and −3.00 GPa, which is a bulk modulus of 161 GPa. Each 1% of volume changes a by 0.31%, b by 0.39% and c by 0.30%, and the angles too.", "The integral of the spin density's size, which is 0.55 μB per atom, changes by −7.24% when squeezed and by +7.63% when stretched, so d ln m/d ln V is 3.72. The net moment changes by −0.061 and +0.056 μB per formula unit."]}, "run_times": {"this_property": ["r²SCAN relaxation in a fixed cell, 7 runs (8 atoms, 924 k-points, spin-polarised): from 42 s (2 steps) to 67 s (4 steps) on 16 vCPUs (AMD EPYC), summing to 6.6 min."]}}